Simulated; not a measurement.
{"formula": "Zn5Te4Se", "space_group": "P3m1", "property": "Seebeck coefficient against doping and temperature", "of": {"carriers": "electrons"}, "method": {"name": "Boltzmann equation at a constant relaxation time, on HSE06's bands with spin–orbit coupling, as our own script fitted them to its levels and r²SCAN's", "program": "The DFT code and BoltzTraP2 26.3.1", "known_error": "In our tests on 16 doped crystals with gaps under 1 eV in r²SCAN, it missed 66 measured coefficients by 20 μV/K in the median, and nine in ten by under 70. Our checks add no k-points between the lines that a note describes, so a value can occasionally be off by several times what they show, above all where many bands cross near an edge, as in a supercell."}, "notes": ["Each mass is that of one parabolic band with as many electrons and the same conductivity or Seebeck coefficient.", "While one sign of carrier conducts, the coefficient depends on how the relaxation time changes with energy, and not on its length. The second set of values has scattering in proportion to the density of states, which in doped crystals missed measurements by more, nearly always falling short, and sometimes had the wrong sign.", "The highest power factor is sought among the dopings of 10¹⁷ to 10²¹ per cm³ that give the coefficient the carriers' own sign, and leave the Fermi level within 0.5 eV of the gap.", "Doping only moves the Fermi level in the static crystal's bands, which is crude at 10²¹ per cm³. Phonon drag and polarons are left out, and whether the crystal can be so doped or so heated isn't calculated.", "The remaining notes are on the crystal's structure and ground state.", "Without spin–orbit coupling, a narrow gap in r²SCAN+rVV10 of a compound of Sb, Te, Hg or Tl can be too wide as well as too narrow.", "With spin–orbit coupling a gap in r²SCAN+rVV10 is usually too narrow, so it needn't be nearer the real one than the gap without."], "caution": "Some of these results are doubtful; see the notes after them.", "structure": {"cell": {"a": 4.231, "c": 34.802}, "sites": [["Zn", "1a", 0, 0, 0], ["Zn", "1a", 0, 0, 0.193], ["Zn", "1a", 0, 0, 0.3863], ["Zn", "1a", 0, 0, 0.5911], ["Zn", "1a", 0, 0, 0.7955], ["Zn", "1b", "1/3", "2/3", 0.1024], ["Zn", "1b", "1/3", "2/3", 0.2957], ["Zn", "1b", "1/3", "2/3", 0.4888], ["Zn", "1b", "1/3", "2/3", 0.6933], ["Zn", "1b", "1/3", "2/3", 0.8978], ["Te", "1a", 0, 0, 0.0756], ["Te", "1a", 0, 0, 0.2689], ["Te", "1a", 0, 0, 0.4622], ["Te", "1a", 0, 0, 0.6666], ["Te", "1a", 0, 0, 0.8711], ["Te", "1b", "1/3", "2/3", 0.5644], ["Te", "1b", "1/3", "2/3", 0.7689], ["Te", "1b", "1/3", "2/3", 0.9733], ["Se", "1b", "1/3", "2/3", 0.1728], ["Se", "1b", "1/3", "2/3", 0.3661]], "relaxed_in": "r²SCAN+rVV10", "starting_structure": "a calculated one from the Alexandria database"}, "values": {"net_doping_per_cm3": [1e+18, 1e+19, 1e+20, 1e+21], "seebeck_coefficient_microvolt_per_K": {"300 K": [-292, -114, -16, null], "600 K": [-366, -174, -37, null], "900 K": [-408, -212, -60, null]}, "seebeck_coefficient_with_scattering_by_density_of_states_microvolt_per_K": {"300 K": [-250, -98, -6, null], "600 K": [-341, -157, -10, null], "900 K": [-385, -193, -20, null]}, "seebeck_coefficient_by_axis_microvolt_per_K": {"a": {"300 K": [-301, -120, -16, null], "600 K": [-372, -179, -38, null], "900 K": [-412, -216, -60, null]}, "c": {"300 K": [-226, -34, null, null], "600 K": [-282, -81, null, null], "900 K": [-314, -113, null, null]}}, "conductivity_over_relaxation_time_1e18_per_ohm_m_s": {"300 K": [0.12, 1.1, 7.6, null], "600 K": [0.11, 1.0, 7.5, null], "900 K": [0.098, 0.95, 7.4, null]}, "conductivity_over_relaxation_time_by_axis_1e18_per_ohm_m_s": {"a": {"300 K": [0.16, 1.5, 11, null], "600 K": [0.15, 1.4, 11, null], "900 K": [0.14, 1.4, 11, null]}, "c": {"300 K": [0.042, 0.2, null, null], "600 K": [0.021, 0.14, null, null], "900 K": [0.013, 0.094, null, null]}}, "undoped_seebeck_coefficient_microvolt_per_K": {"600 K": -346, "900 K": -279}, "undoped_seebeck_coefficient_with_scattering_by_density_of_states_microvolt_per_K": {"600 K": -682, "900 K": -563}, "undoped_seebeck_coefficient_by_axis_microvolt_per_K": {"a": {"600 K": -314, "900 K": -270}, "c": {"600 K": -1003, "900 K": -520}}, "undoped_conductivity_over_relaxation_time_1e18_per_ohm_m_s": {"600 K": 1.4e-05, "900 K": 0.0012}, "undoped_conductivity_over_relaxation_time_by_axis_1e18_per_ohm_m_s": {"a": {"600 K": 2.1e-05, "900 K": 0.0018}, "c": {"600 K": 2e-06, "900 K": 0.00013}}, "undoped_carriers_of_each_sign_per_cm3": {"600 K": 90000000000000.0, "900 K": 8700000000000000.0}, "fermi_level_above_the_conduction_band_bottom_eV": {"300 K": [-0.02, 0.07, 0.42, null], "600 K": [-0.1, 0.04, 0.41, null], "900 K": [-0.2, 0.0, 0.4, null]}, "conductivity_mass_in_electron_masses": {"300 K": [0.24, 0.26, 0.37, null], "600 K": [0.27, 0.28, 0.37, null], "900 K": [0.29, 0.3, 0.38, null]}, "seebeck_mass_in_electron_masses": {"300 K": [0.21, 0.2, 0.12, null], "600 K": [0.19, 0.18, 0.13, null], "900 K": [0.17, 0.17, 0.15, null]}, "highest_power_factor_over_relaxation_time_1e10_W_per_m_K2_s": {"300 K": 1.5, "600 K": 3.1, "900 K": 4.5}, "doping_at_that_power_factor_per_cm3": {"300 K": 5e+18, "600 K": 1e+19, "900 K": 2e+19}, "seebeck_coefficient_at_that_power_factor_microvolt_per_K": {"300 K": -158, "600 K": -168, "900 K": -169}, "gap_of_these_bands_eV": 1.22}, "ground_state": {"method": "r²SCAN+rVV10", "program": "dft", "energy_above_hull_meV_per_atom": 23, "magnetic_order": "none"}, "notes_on_the_results": {"notes": ["The bands are r²SCAN's, corrected by a fit to HSE06's own levels at 31 k-points. Near the edges the fit misses a point that is left out of it by about 1 meV, on average.", "The bands have a gap of 1.22 eV, against a gap of 0.79 eV in r²SCAN with spin–orbit coupling.", "The sums count the calculated bands' states within 1.2 eV of the band edges, with BoltzTraP2's limit on the Fermi function's argument (fd._FD_XMAX) set to 60. For the second set, our script finds the mean squared velocity at each energy in bins of 0.005 meV, on up to eight randomly shifted k-meshes.", "BoltzTraP2 interpolated the bands from 209 k-points that symmetry leaves distinct, and misses further points near the edges by about 1 meV. The crystal's lattice planes lie up to 34.8 Å apart, so each k-point near a band edge was put on a line of 16 across the zone, at right angles to those planes. As a check, the sums were repeated with lines of half as many, and with a Fourier series that is smoother from one line to the next, each time with other random shifts. That changes the given tables of Seebeck coefficients and conductivities by 4% or less, with a coefficient's size taken as at least 86 μV/K and at most 500. The values along an axis are null wherever it conducts under 2% as well as the best, since the fit's errors of a few meV can exceed the bands' own dispersion along it.", "The undoped values hang on the gap, and the coefficient above all on the assumption that electrons and holes have the same relaxation time. At 600 and 900 K they hold only for a perfect crystal, since a real one's defects can outnumber so few carriers. At 300 K so few carriers cross the gap that they aren't given.", "A Seebeck coefficient is also null where the Fermi level would lie over 0.5 eV beyond the gap, which wasn't calculated.", "The values without an axis are for grains of all orientations side by side. It can conduct under 5% as well along c as it does at best, so the coefficient there is of little use, and a few carriers of the other sign can set it.", "The remaining notes are on the crystal's structure and ground state.", "The ground state's band edges weren't searched for again with spin–orbit coupling, so its gap with that may be too wide."]}, "run_times": {"this_property": ["r²SCAN single point, 2 runs (20 atoms): 16 s (36 k-points) and 90 s (144 k-points) on 4 vCPUs (Intel Xeon).", "r²SCAN single point with band energies, 2 runs (20 atoms, 36 k-points): 18 s (bands at 6 k-points) and 75 s (bands at 26 k-points) on 4 vCPUs.", "r²SCAN+SOC single point with band energies, 5 runs (20 atoms, 36 k-points): from 28 s (bands at 4 k-points) to 84 s (bands at 34 k-points) on 16 vCPUs (AMD EPYC), summing to 4.1 min.", "Gaussian-process model of a hybrid's correction to the bands, 3 runs: 1 to 2 s each on 4 vCPUs (AMD EPYC), summing to 5 s.", "HSE06+SOC single point with band energies, 5 runs (20 atoms, 16 k-points, light settings): from 12 min (bands at 4 k-points) to 16 min (bands at 6 k-points) on 16 vCPUs (AMD EPYC), summing to 68 min.", "r²SCAN+SOC single point with band energies, 3 runs (20 atoms, 36 k-points, bands at 56 k-points): 2.0 to 4.0 min each on 16 vCPUs (Intel Xeon), summing to 10 min.", "BoltzTraP2, band interpolation and Boltzmann transport, 3 runs (20 atoms, 34 bands): from 23 s (113 irreducible k-points) to 2.0 min (209 irreducible k-points) on 4 vCPUs (AMD EPYC), summing to 4.0 min.", "Together these used 22 vCPU-hours."]}}